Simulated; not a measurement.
{"formula": "CrTe2", "space_group": "P6_3/mmc", "property": "relaxed structure and formation energy", "method": {"name": "r²SCAN+rVV10", "program": "dft", "known_error": "On layered crystals in our tests, it missed measured formation enthalpies by 0.08 eV per atom and volumes by 1.9% on average. Its competing phases and elements may have used any of our builds. Put on one zero, their energies agreed within 0.13 meV per atom in nine of ten, but about one magnetic run in fifty ended in another state."}, "notes": ["A learned potential took the relaxation's first steps, and DFT finished it. No distortion of lower symmetry was looked for, except any that an order of spins or orbitals brings, so the crystal may be unstable against one.", "The values with spin–orbit coupling rest on a further run, with no atom moved and the spins started along c. All the others leave it out.", "The hull is built from a list of measured and predicted phases of these elements, in the same method. Most of those were relaxed by a learned potential and then loosely by DFT, which in a few left the potential's cell as it was.", "In our tests the cohesive energies of 22 transition metals missed by 0.4 eV per atom on average, and a compound carries its elements' errors in proportion.", "The states at the Fermi level are averaged over about 0.1 eV.", "The formation energy is relative to antiferromagnetic bcc Cr and trigonal Te.", "A non-collinear magnetic order, of which none was calculated, may be lower.", "r²SCAN+rVV10 can give a metal moments that are too large, or that the real one lacks, and can choose the wrong order.", "r²SCAN's large moments on Cr made several metals' volumes over 5% too large in our tests."], "caution": "Some of these results are doubtful; see the notes after them.", "structure": {"cell": {"a": 3.654, "c": 13.373}, "sites": [["Cr", "2c", "1/3", "2/3", 0.25], ["Te", "4f", "1/3", "2/3", 0.6231]], "relaxed_in": "r²SCAN+rVV10", "before_relaxation": {"source": "a guess, made by putting other elements into a known structure and scaling its cell", "space_group": "P6_3/mmc", "cell": {"a": 3.591, "c": 14.968}, "sites": [["Cr", "2c", "1/3", "2/3", 0.25], ["Te", "4f", "1/3", "2/3", 0.6292]]}}, "values": {"formation_energy_eV_per_atom": -0.213, "energy_above_hull_meV_per_atom": 170, "cohesive_energy_eV_per_atom": 3.13, "band_gap_eV": 0.0, "states_at_fermi_level_per_eV_per_atom": 0.42, "unenhanced_sommerfeld_coefficient_mJ_per_K2_per_mol_of_atoms": 0.99, "density_g_per_cm3": 6.6, "volume_Å3_per_atom": 25.78, "magnetic_order": "antiferromagnetic", "kind_of_order_is_decided_in_this_method": true, "net_moment_μB_per_formula_unit": 0.0, "formation_energy_with_spin_orbit_eV_per_atom": -0.211, "band_gap_with_spin_orbit_eV": 0.0, "states_at_fermi_level_with_spin_orbit_per_eV_per_atom": 0.45, "dimensions_of_bonding": 2, "is_polar": false, "nearest_neighbours_Å": {"Cr–Te": 2.71}, "neighbours": {"Cr": "6 Te at 2.71 Å [CrTe₆ trigonal prism]", "Te": "3 Cr at 2.71 Å"}, "shortest_distances_of_other_pairs_Å": {"Cr–Cr": 3.65}, "lowest_mixture_of_other_formulas": [{"formula": "Cr5Te8", "space_group": "C2/m", "share_of_atoms": 0.867, "formation_energy_eV_per_atom": -0.442, "structure_is_from": "the Materials Project"}, {"formula": "Te", "share_of_atoms": 0.133}], "energy_above_that_mixture_meV_per_atom": 170}, "measured": ["Measured on CrTe2 (P-3m1): saturation moment per atom 0.7 μB (magnetisation).", "Measured on CrTe2 (P-3m1): saturation moment per atom 0.5667 μB."], "notes_on_the_results": {"notes": ["Through its 6 Te, Cr shares edges with 6 Cr.", "The strongest bonds, judged by their lengths, form layers, and the shortest contact between those is Te–Te at 3.91 Å.", "Another structure of this formula, one from the Materials Project in space group P-3m1, lies 152 meV per atom below the crystal. That structure has a formation energy of −0.365 eV per atom and 26.0 Å³ per atom, and is listed with 3 atoms in its primitive cell. On its own mesh of k-points, that structure's gap is zero in r²SCAN+rVV10 (a full calculation may find another magnetic order, and a gap that differs by about 1 eV).", "In its magnetic order, a distortion strains the crystal by up to 0.8% and shifts atoms by up to 0.04 Å, which is averaged out in the structure that is given."]}, "run_times": {"relaxation_and_ground_state": ["The learned potential PET-OMat, first guess at the structure, which DFT may not use (6 atoms): 9 s on 4 vCPUs (AMD EPYC).", "r²SCAN+rVV10 single point, 17 runs (6 atoms): from 7 s (363 k-points, light settings) to 16 s (576 k-points, spin-polarised, light settings) on 4 vCPUs (Intel Xeon), summing to 3.3 min.", "r²SCAN+rVV10 single point, 16 runs (spin-polarised, light settings): from 6 s (12 atoms, 242 k-points) to 28 s (24 atoms, 108 k-points) on 16 vCPUs, summing to 3.2 min.", "r²SCAN+rVV10 relaxation, 9 runs (spin-polarised): from 9 s (6 atoms, 300 k-points, 5 steps) to 63 s (12 atoms, 392 k-points, 5 steps) on 16 vCPUs (Intel Xeon), summing to 4.0 min.", "r²SCAN+rVV10 single point with band energies (12 atoms, 392 k-points, bands at 156 k-points, spin-polarised): 33 s on 16 vCPUs (Intel Xeon).", "r²SCAN+rVV10 single point with density of states (12 atoms, 64 k-points, 512-point k-mesh for the density of states, spin-polarised): 25 s on 16 vCPUs (Intel Xeon).", "r²SCAN+rVV10+SOC single point with density of states (12 atoms, 64 k-points, 512-point k-mesh for the density of states): 78 s on 16 vCPUs (Intel Xeon).", "Together these used 2.8 vCPU-hours."]}}